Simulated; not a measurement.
{"material": "Ir(001) on Pd₂Si(0001) (Fe₂P structure)", "family": "metal films on silicides and a germanide", "design": {"metal": "Ir(001)", "substrate": "Pd2Si(0001)"}, "interface": "Ir(001) on Pd₂Si(0001) (Fe₂P structure)", "metal_structure": "fcc", "model": "A clean film on a clean face, at 0 K. It is strained to a common cell with at least six of its atoms to a layer, and never to a smaller one or a multiple of that, even where the two lattices match, so it usually meets the face at many different sites. The work of adhesion is the work to part them, or twice the metal's surface energy if that is less. The contact angle follows from it by the Young–Dupré equation.", "method": "r²SCAN+rVV10 with PAW at 450 eV, in the DFT code. The learned potential PET-MAD searched for the face's reconstruction and the film's placing, and DFT relaxed the lowest that it found, with the ceramic's lower half held and the film's outer layers rigid. There is no dipole correction. Each material's crystal and surface energy, and an insulator's band edges, were calculated once beforehand, and aren't among this design's timed runs.", "check_against_measurements": {"summary": "No measurement of wetting was found for these crystals, so the values are unchecked. On insulating oxides and halides, the same method's changes were 0.73 J/m² off, against 0.84 for predicting none.", "properties": {}}, "work_of_adhesion_J_per_m2": 4.06, "work_to_part_J_per_m2": 4.06, "work_to_part_before_sides_relax_J_per_m2": 4.67, "work_to_part_by_PET_MAD_J_per_m2": 3.23, "contact_angle_degrees": 82, "metal_surface_energy_J_per_m2": 3.55, "ceramic_surface_energy_mean_of_both_faces_J_per_m2": 1.91, "first_layer_above_highest_ceramic_atom_angstrom": 1.64, "first_layer_to_nearest_ceramic_atom": {"Ir–Pd": {"least_angstrom": 2.54, "mean_angstrom": 2.72}, "Ir–Si": {"least_angstrom": 2.28, "mean_angstrom": 2.94}}, "in_the_top_angstrom_of_a_cell_of_the_bare_face": "1 Si and 3 Pd", "area_angstrom2": 108.4, "film_principal_strains": [0.0109, -0.0273], "angle_as_laid_between_film_shortest_in_plane_bond_and_face_shortest_repeat_degrees": 16.1, "k_mesh": [3, 3, 1], "crystals": ["Pd₂Si is indexed in P-62m, with a = 6.460 Å, c = 3.479 Å, as DFT relaxed it. It started from the Crystallography Open Database's entry 9017376, which PET-MAD relaxed first."], "structure_relaxed_by_PET_MAD": {"cell_angstrom": [[0.0, -11.189, 0.0], [9.69, -5.595, 0.0], [0.0, 0.0, 27.632]], "elements": ["Pd", "Pd", "Pd", "Pd", "Pd", "Pd", "Pd", "Pd", "Pd", "Si", "Si", "Si", "Si", "Si", "Si", "Pd", "Pd", "Pd", "Pd", "Pd", "Pd", "Pd", "Pd", "Pd", "Si", "Si", "Si", "Pd", "Pd", "Pd", "Pd", "Pd", "Pd", "Pd", "Pd", "Pd", "Si", "Si", "Si", "Si", "Si", "Si", "Pd", "Pd", "Pd", "Pd", "Pd", "Pd", "Pd", "Pd", "Pd", "Si", "Si", "Si", "Pd", "Pd", "Pd", "Pd", "Pd", "Pd", "Pd", "Pd", "Pd", "Si", "Si", "Si", "Si", "Si", "Si", "Pd", "Pd", "Pd", "Pd", "Pd", "Pd", "Pd", "Pd", "Pd", "Si", "Si", "Si", "Ir", "Ir", "Ir", "Ir", "Ir", "Ir", "Ir", "Ir", "Ir", "Ir", "Ir", "Ir", "Ir", "Ir", "Ir", "Ir", "Ir", "Ir", "Ir", "Ir", "Ir", "Ir", "Ir", "Ir", "Ir", "Ir", "Ir", "Ir", "Ir", "Ir", "Ir", "Ir", "Ir", "Ir", "Ir", "Ir", "Ir", "Ir", "Ir", "Ir", "Ir", "Ir", "Ir", "Ir", "Ir", "Ir", "Ir", "Ir", "Ir", "Ir", "Ir", "Ir", "Ir", "Ir", "Ir", "Ir", "Ir", "Ir", "Ir", "Ir"], "positions_angstrom": [[4.684, -11.189, 5.5], [1.454, -5.594, 5.5], [7.914, -5.594, 5.5], [0.887, -9.653, 5.502], [7.347, -9.653, 5.502], [4.117, -4.058, 5.502], [4.117, -7.134, 5.5], [0.887, -1.539, 5.5], [7.347, -12.729, 5.5], [9.69, -13.056, 5.772], [6.46, -7.461, 5.772], [3.23, -1.866, 5.772], [3.228, -9.325, 5.774], [9.688, -9.325, 5.774], [6.458, -3.73, 5.774], [2.514, -11.192, 7.216], [8.974, -11.192, 7.216], [5.744, -5.597, 7.216], [1.972, -7.772, 7.216], [8.432, -7.772, 7.216], [5.202, -13.367, 7.216], [5.201, -9.013, 7.217], [1.971, -3.418, 7.217], [8.431, -14.608, 7.217], [6.459, -11.19, 7.144], [3.229, -5.596, 7.144], [9.689, -5.596, 7.144], [4.75, -11.19, 8.963], [1.52, -5.595, 8.963], [7.981, -5.595, 8.963], [0.855, -9.709, 8.963], [7.315, -9.709, 8.963], [4.085, -4.114, 8.963], [4.085, -7.076, 8.963], [0.855, -1.481, 8.963], [7.315, -12.67, 8.963], [0.0, -7.46, 8.963], [6.46, -7.46, 8.963], [3.23, -1.865, 8.963], [3.23, -9.325, 8.963], [0.0, -3.73, 8.963], [6.46, -3.73, 8.963], [2.49, -11.156, 10.779], [9.009, -11.132, 10.728], [5.791, -5.642, 10.671], [1.903, -7.838, 10.743], [8.53, -7.898, 10.856], [5.132, -13.336, 10.681], [5.268, -8.981, 10.661], [1.886, -3.363, 10.832], [8.478, -14.597, 10.699], [6.496, -11.179, 10.729], [3.156, -5.542, 10.726], [0.047, -0.021, 10.811], [4.78, -11.116, 12.376], [1.442, -5.616, 12.552], [7.974, -5.583, 12.454], [0.695, -9.692, 12.767], [7.342, -9.888, 12.621], [4.184, -4.101, 12.401], [4.064, -7.111, 12.257], [0.874, -1.346, 12.719], [7.234, -12.663, 12.51], [-0.05, -7.457, 12.191], [6.435, -7.59, 12.411], [3.24, -1.784, 12.553], [3.151, -9.36, 12.509], [9.757, -9.23, 12.736], [6.483, -3.716, 12.106], [2.782, -11.046, 14.274], [9.182, -12.868, 14.422], [5.706, -6.004, 14.12], [2.314, -7.803, 14.198], [8.206, -7.849, 14.057], [4.902, -13.109, 14.286], [5.07, -8.981, 14.206], [2.208, -3.43, 14.15], [7.129, -14.842, 14.343], [6.938, -11.084, 14.72], [3.351, -5.632, 14.122], [9.017, -5.477, 14.73], [8.898, -22.222, 16.38], [8.925, -14.787, 16.39], [10.811, -24.114, 16.481], [8.918, -18.518, 16.471], [10.82, -16.659, 16.336], [12.771, -14.788, 16.383], [10.763, -20.379, 16.462], [12.738, -18.539, 16.348], [14.687, -16.641, 16.225], [12.733, -22.242, 16.368], [14.719, -20.41, 16.369], [6.971, -12.939, 16.288], [14.717, -24.104, 16.393], [6.999, -16.676, 16.376], [6.993, -20.346, 16.261], [6.93, -11.057, 18.227], [6.95, -14.804, 18.28], [8.864, -12.91, 18.294], [6.944, -18.509, 18.283], [8.901, -16.636, 18.299], [10.843, -14.803, 18.273], [8.858, -20.398, 18.298], [10.845, -18.502, 18.281], [12.776, -16.66, 18.284], [10.824, -22.247, 18.304], [12.774, -20.373, 18.255], [14.707, -18.508, 18.213], [12.782, -24.116, 18.267], [14.69, -22.248, 18.276], [14.708, -25.998, 18.234], [8.887, -22.248, 20.215], [8.887, -14.789, 20.215], [10.825, -24.113, 20.215], [8.887, -18.518, 20.215], [10.825, -16.654, 20.215], [12.763, -14.789, 20.215], [10.825, -20.383, 20.215], [12.763, -18.518, 20.215], [14.701, -16.654, 20.215], [12.763, -22.248, 20.215], [14.701, -20.383, 20.215], [6.949, -12.924, 20.215], [14.701, -24.113, 20.215], [6.949, -16.654, 20.215], [6.949, -20.383, 20.215], [6.949, -11.059, 22.132], [6.949, -14.789, 22.132], [8.887, -12.924, 22.132], [6.949, -18.518, 22.132], [8.887, -16.654, 22.132], [10.825, -14.789, 22.132], [8.887, -20.383, 22.132], [10.825, -18.518, 22.132], [12.763, -16.654, 22.132], [10.825, -22.248, 22.132], [12.763, -20.383, 22.132], [14.701, -18.518, 22.132], [12.763, -24.113, 22.132], [14.701, -22.248, 22.132], [14.701, -25.978, 22.132]]}, "structure_relaxed_by_DFT": {"cell_angstrom": [[0.0, -11.189, 0.0], [9.69, -5.595, 0.0], [0.0, 0.0, 27.632]], "elements": ["Pd", "Pd", "Pd", "Pd", "Pd", "Pd", "Pd", "Pd", "Pd", "Si", "Si", "Si", "Si", "Si", "Si", "Pd", "Pd", "Pd", "Pd", "Pd", "Pd", "Pd", "Pd", "Pd", "Si", "Si", "Si", "Pd", "Pd", "Pd", "Pd", "Pd", "Pd", "Pd", "Pd", "Pd", "Si", "Si", "Si", "Si", "Si", "Si", "Pd", "Pd", "Pd", "Pd", "Pd", "Pd", "Pd", "Pd", "Pd", "Si", "Si", "Si", "Pd", "Pd", "Pd", "Pd", "Pd", "Pd", "Pd", "Pd", "Pd", "Si", "Si", "Si", "Si", "Si", "Si", "Pd", "Pd", "Pd", "Pd", "Pd", "Pd", "Pd", "Pd", "Pd", "Si", "Si", "Si", "Ir", "Ir", "Ir", "Ir", "Ir", "Ir", "Ir", "Ir", "Ir", "Ir", "Ir", "Ir", "Ir", "Ir", "Ir", "Ir", "Ir", "Ir", "Ir", "Ir", "Ir", "Ir", "Ir", "Ir", "Ir", "Ir", "Ir", "Ir", "Ir", "Ir", "Ir", "Ir", "Ir", "Ir", "Ir", "Ir", "Ir", "Ir", "Ir", "Ir", "Ir", "Ir", "Ir", "Ir", "Ir", "Ir", "Ir", "Ir", "Ir", "Ir", "Ir", "Ir", "Ir", "Ir", "Ir", "Ir", "Ir", "Ir", "Ir", "Ir"], "positions_angstrom": [[4.684, -11.189, 5.5], [1.454, -5.594, 5.5], [7.914, -5.594, 5.5], [0.887, -9.653, 5.502], [7.347, -9.653, 5.502], [4.117, -4.058, 5.502], [4.117, -7.134, 5.5], [0.887, -1.539, 5.5], [7.347, -12.729, 5.5], [9.69, -13.056, 5.772], [6.46, -7.461, 5.772], [3.23, -1.866, 5.772], [3.228, -9.325, 5.774], [9.688, -9.325, 5.774], [6.458, -3.73, 5.774], [2.514, -11.192, 7.216], [8.974, -11.192, 7.216], [5.744, -5.597, 7.216], [1.972, -7.772, 7.216], [8.432, -7.772, 7.216], [5.202, -13.367, 7.216], [5.201, -9.013, 7.217], [1.971, -3.418, 7.217], [8.431, -14.608, 7.217], [6.459, -11.19, 7.144], [3.229, -5.596, 7.144], [9.689, -5.596, 7.144], [4.75, -11.19, 8.963], [1.52, -5.595, 8.963], [7.981, -5.595, 8.963], [0.855, -9.709, 8.963], [7.315, -9.709, 8.963], [4.085, -4.114, 8.963], [4.085, -7.076, 8.963], [0.855, -1.481, 8.963], [7.315, -12.67, 8.963], [0.0, -7.46, 8.963], [6.46, -7.46, 8.963], [3.23, -1.865, 8.963], [3.23, -9.325, 8.963], [0.0, -3.73, 8.963], [6.46, -3.73, 8.963], [2.499, -11.202, 10.767], [8.993, -11.15, 10.684], [5.788, -5.629, 10.661], [1.908, -7.831, 10.716], [8.524, -7.875, 10.822], [5.116, -13.338, 10.674], [5.254, -8.99, 10.647], [1.881, -3.367, 10.811], [8.434, -14.599, 10.668], [6.475, -11.185, 10.708], [3.158, -5.544, 10.713], [0.041, -0.026, 10.794], [4.8, -11.131, 12.387], [1.407, -5.621, 12.507], [7.964, -5.572, 12.438], [0.711, -9.712, 12.643], [7.337, -9.865, 12.544], [4.148, -4.11, 12.393], [4.065, -7.116, 12.232], [0.843, -1.354, 12.699], [7.228, -12.654, 12.497], [-0.062, -7.475, 12.124], [6.422, -7.561, 12.375], [3.221, -1.785, 12.546], [3.191, -9.377, 12.439], [9.726, -9.235, 12.678], [6.439, -3.711, 12.086], [2.761, -11.037, 14.203], [9.192, -12.862, 14.358], [5.649, -5.926, 14.07], [2.251, -7.869, 14.079], [8.182, -7.843, 14.008], [4.897, -13.134, 14.247], [5.096, -8.95, 14.157], [2.155, -3.437, 14.082], [7.142, -14.825, 14.294], [6.947, -11.084, 14.636], [3.266, -5.686, 14.08], [9.044, -5.465, 14.672], [8.912, -22.215, 16.315], [8.945, -14.791, 16.328], [10.844, -24.109, 16.397], [8.937, -18.51, 16.401], [10.833, -16.654, 16.311], [12.777, -14.781, 16.302], [10.787, -20.373, 16.391], [12.734, -18.543, 16.26], [14.714, -16.638, 16.175], [12.769, -22.23, 16.339], [14.733, -20.406, 16.304], [6.992, -12.923, 16.236], [14.739, -24.102, 16.329], [7.019, -16.676, 16.295], [7.013, -20.356, 16.221], [6.95, -11.054, 18.172], [6.961, -14.8, 18.189], [8.89, -12.901, 18.209], [6.959, -18.508, 18.196], [8.914, -16.633, 18.227], [10.855, -14.789, 18.197], [8.879, -20.393, 18.214], [10.856, -18.505, 18.202], [12.789, -16.656, 18.193], [10.84, -22.238, 18.208], [12.796, -20.356, 18.19], [14.716, -18.502, 18.127], [12.802, -24.118, 18.19], [14.706, -22.244, 18.194], [14.716, -25.992, 18.148], [8.902, -22.242, 20.135], [8.902, -14.783, 20.135], [10.84, -24.107, 20.135], [8.902, -18.512, 20.135], [10.84, -16.648, 20.135], [12.778, -14.783, 20.135], [10.84, -20.377, 20.135], [12.778, -18.512, 20.135], [14.716, -16.648, 20.135], [12.778, -22.242, 20.135], [14.716, -20.377, 20.135], [6.964, -12.918, 20.135], [14.716, -24.107, 20.135], [6.964, -16.648, 20.135], [6.964, -20.377, 20.135], [6.964, -11.053, 22.052], [6.964, -14.783, 22.052], [8.902, -12.918, 22.052], [6.964, -18.512, 22.052], [8.902, -16.648, 22.052], [10.84, -14.783, 22.052], [8.902, -20.377, 22.052], [10.84, -18.512, 22.052], [12.778, -16.648, 22.052], [10.84, -22.242, 22.052], [12.778, -20.377, 22.052], [14.716, -18.512, 22.052], [12.778, -24.107, 22.052], [14.716, -22.242, 22.052], [14.716, -25.972, 22.052]]}, "notes_on_the_results": {"warnings": ["The ceramic's highest atom, from which the height is taken, is one Si that stands 0.51 Å higher than the top of the bare face. It needn't have risen alone.", "The ceramic itself would cleave for less than the work of adhesion, at 3.82 J/m²."]}, "run_times": ["search of a film's placings with PET-MAD (141 atoms): 186 s on 16 vCPUs (AMD EPYC).", "r²SCAN+rVV10 relaxation of a slab, 5 runs (60 to 141 atoms): 58 to 3,789 s each on 16 vCPUs (Intel Xeon)."]}